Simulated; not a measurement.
{"formula": "C12H12Cu2N2O10", "space_group": "P-1", "property": "effective masses", "method": {"name": "r²SCAN+rVV10 without spin–orbit coupling or phonons, as the bare bands' conductivity masses, averaged over each edge's carriers at 300 K", "program": "The DFT code and BoltzTraP2 26.3.1", "known_error": "We have no test on magnets or on crystals of molecules or on bands as narrow as its electrons', whose masses depend strongly on the functional, and whose real carriers often hop as small polarons."}, "notes": ["A carrier's mass is the harmonic mean over directions.", "The distance to the next band is the least at one k-point, among the states within 0.1 eV of the edge.", "The moments are held in their order, which a real crystal may have lost at 300 K. Another order, even of nearly the same energy, can halve or double a heavy mass.", "Values are capped at 50 mₑ. A heavier mass is only rough, and the interpolation's noise can make it far too light.", "Coordinates of k are in the reciprocal axes of the conventional cell.", "The remaining notes are on the crystal's structure and ground state.", "r²SCAN binds monovalent Cu in oxides too weakly against divalent Cu and the metal, by about 0.1 eV for each Cu atom in our test against measurement. So it makes Cu₂O unstable against CuO and Cu, though the real one is stable.", "Without a U, the gap in r²SCAN+rVV10 of a compound with moments on an open d shell can be several times too narrow.", "r²SCAN+rVV10 can choose the wrong magnetic order, or give one to a crystal that really has none."], "caution": "Some of these results are doubtful; see the notes after them.", "structure": {"cell": {"a": 6.127, "b": 6.66, "c": 9.492, "alpha": 98.82, "beta": 92.91, "gamma": 118.29}, "sites": [["N", "2i", 0.1514, 0.3578, 0.3969], ["H", "2i", 0.2616, 1.0324, 1.0026], ["H", "2i", 0.2632, 0.7056, 1.0253], ["H", "2i", 0.2594, 0.2022, 0.7557], ["H", "2i", 0.3434, 0.9268, 0.8658], ["H", "2i", 0.2515, 0.481, 0.9493], ["H", "2i", 0.422, 0.0863, 0.5427], ["Cu", "2i", 0.1508, 0.4189, 0.2028], ["C", "2i", 0.0626, 0.4307, 0.51], ["C", "2i", 0.0995, 0.3695, 0.6459], ["C", "2i", 0.2311, 0.2447, 0.6529], ["C", "2i", 0.2752, 0.2381, 0.4069], ["C", "2i", 0.3199, 0.18, 0.5353], ["C", "2i", 0.367, 0.1736, 0.2745], ["O", "2i", 0.0258, 0.4196, 0.7648], ["O", "2i", 0.2185, 0.8893, 0.9333], ["O", "2i", 0.2973, 0.5801, 0.0443], ["O", "2i", 0.3187, 0.2403, 0.162], ["O", "2i", 0.484, 0.0645, 0.276]], "relaxed_in": "r²SCAN+rVV10", "starting_structure": "a measured one from the Crystallography Open Database"}, "values": {"electron_mass_mₑ": "over 50", "electron_masses_by_direction_mₑ": {"at 3° from c": 46, "at 16° from [110]": "over 50", "at 3° from [1−10]": "over 50"}, "electron_density_of_states_mass_mₑ": 25, "effective_density_of_conduction_states_at_300_K_per_cm3": 3.1e+21, "conduction_bottom_at": "zone-boundary point k = (0, 0, 0.5)", "distance_to_the_next_conduction_band_of_its_spin_eV": 0.43, "hole_mass_mₑ": 1.4, "hole_masses_by_direction_mₑ": {"at 15° from b": 0.6, "at 17° from the normal to the bc plane": 1.9, "normal to the ab plane": "over 50"}, "hole_density_of_states_mass_mₑ": 2.3, "effective_density_of_valence_states_at_300_K_per_cm3": 8.9e+19, "valence_top_at": "Γ", "distance_to_the_next_valence_band_of_its_spin_eV": 0.39}, "ground_state": {"method": "r²SCAN+rVV10", "program": "dft", "energy_above_hull_meV_per_atom": 154, "magnetic_order": "antiferromagnetic"}, "notes_on_the_results": {"notes": ["Electrons, whose edge lies at the zone-boundary point k = (0, 0, 0.5): 46.1 mₑ at 3° from c, 270 at 16° from [110] and 690 at 3° from [1−10], with a harmonic mean of 110. Their density-of-states mass, with all bands and valleys, is 24.6 mₑ. At the edge's own wavevector, the next band of its spin lies 0.45 eV higher. Among the states within 0.1 eV of the edge, that vertical distance falls to about 0.43 eV.", "Holes, whose edge lies at Γ: 0.60 mₑ at 15° from b, 1.94 at 17° from the normal to the bc plane and 62 normal to the ab plane, with a harmonic mean of 1.36. Their density-of-states mass, with all bands and valleys, is 2.32 mₑ. At the edge's own wavevector, the next band of its spin lies 0.50 eV lower. Among the states within 0.1 eV of the edge, that vertical distance falls to about 0.39 eV.", "The gap of these bands, 1.49 eV, is well under HSE06's, 2.54, but HSE06 can overstate the gaps of such compounds, so either may be the nearer.", "The remaining notes are on the crystal's structure and ground state.", "Its volume ends 7% smaller than in the measured structure from which it began. The calculation leaves out thermal and zero-point expansion."]}, "run_times": {"this_property": ["r²SCAN+rVV10 single point with band energies, 6 runs (38 atoms, 144 k-points, spin-polarised): from 68 s (bands at 1 k-point) to 3.4 min (bands at 320 k-points) on 16 vCPUs (Intel Xeon), summing to 13 min.", "BoltzTraP2, band interpolation and Boltzmann transport (38 atoms, 8 bands, 628 irreducible k-points): 5 s on 4 vCPUs (AMD EPYC).", "Together these used 3.5 vCPU-hours."]}}